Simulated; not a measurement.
{"material": "amorphous SiO₂/largely crystalline HfO₂ with an oxide layer of 75% Yb and 25% Be", "family": "dipole layers between amorphous silica and largely crystalline hafnia", "design": {"dopant": "Be", "codopant": "Yb", "share": 75}, "added_cations_1e14_per_cm2": {"Be": 1.81, "Yb": 5.44}, "method": "Learned potentials made this structure. NEP89 quenched the two films, and PET-MAD relaxed them, and then, with every mass set to 25 u, melted the middle of the stack at 5000 K, held it at 3200 K for 4.5 ps, cooled it to 1400 K in 9 ps and then to 100 K, and relaxed it. r²SCAN in VASP at 420 eV (PAW, Γ point, dipole correction) then relaxed it for up to 12 steps, towards 0.12 eV/Å. Atoms tagged 0 stayed where the potentials put them, and those tagged 2 moved as one body. A threshold shift is the vacuum step of a blank, which is the same stack with a layer of HfO₂, less this stack's. The learned potential is poor for open 4f shells, so it melted Lu in place of Yb, and only the DFT relaxation tells the two apart. There Yb is trivalent, with its 4f electrons held in the core, so their levels are left out of the gap. Our DFT code has no PAW file of Eu, Gd or Yb with 4f in the core, so VASP calculated these cells. The undoped ones are our DFT code's.", "check_against_measurements": "This method missed its check: for six elements, differences between mean shifts were 0.32 V off, where 0.25 was allowed and predicting no change gives 0.44. That supports a large change's direction, and not its size. The other quantities are unchecked. No measured shift was compared for Be. No measured shift was compared for Yb.", "limits": "There is no silicon channel, gate metal or fixed charge, and the layer was put at the interface by hand. The potentials have no explicit long-range electrostatics. PET-MAD's energies favour large dipoles more than r²SCAN's do, so it probably exaggerates differences between layers. The slab's free faces can set its gap. The melt's height is fixed by an assumed volume for each oxide, which the added thickness mostly repeats.", "note": "This is one small glass. Its step scatters from glass to glass by 0.6 to 1.2 V, depending on the layer, so only the mean of many is a prediction. A state's shares are of its weight inside VASP's PAW spheres, and another division would give other shares.", "zero_of_the_shifts": "The blank only adds HfO₂ to HfO₂, which should shift nothing, yet its vacuum step lies 0.26 ± 0.05 V from that of the stack with no layer, for an unknown cause. So the zero of these shifts is unsure by about that much, and those from the blank were mostly more negative than the measured ones.", "threshold_shift_of_all_cells_V": {"mean": -0.31, "standard_error": 0.082, "cells": 125, "mean_from_the_stack_with_no_layer": -0.051}, "r2SCAN": {"vacuum_step_hafnia_less_silica_eV": -2.576, "slab_gap_eV": 3.248, "highest_filled_state_shares": {"Si": 0.01, "O": 0.96, "Hf": 0.0, "Yb": 0.02, "Be": 0.01}, "lowest_empty_state_shares": {"Si": 0.0, "O": 0.15, "Hf": 0.85, "Yb": 0.0, "Be": 0.0}, "threshold_shift_V": 1.103, "largest_force_left_eV_per_angstrom": 0.079, "dopants": {"Be": {"effective_coordination_number": 2.94, "oxygen_bond_angstrom": 1.557, "share_of_its_oxygens_on_Si": 0.5, "share_of_its_oxygens_on_Hf": 0.33}, "Yb": {"effective_coordination_number": 5.4, "oxygen_bond_angstrom": 2.211, "share_of_its_oxygens_on_Si": 0.48, "share_of_its_oxygens_on_Hf": 0.56}}, "Si_O_Si_bridges": 40, "oxygens_on_one_Si": 15, "O_O_bonds": 0}, "structure_from_the_learned_potentials": {"cell_angstrom": [10.5, 10.5, 29.0], "elements": "Si Si O O O O O Si O O Si O O O Si O O O Si O O Si Si O O O O Si O O O O Si O Si O Si O Si O O O O O Si O Si Si Si O O Si Si O O O O O O Si O O O O O Si O Si Si O Si O O O O Hf O Hf Hf Hf O O O O O O Hf Hf Hf O O O Hf Hf Hf O O O O O Hf O O O O Hf Hf O O Hf O Hf O O O Hf Hf O O O Hf Hf O O Hf O Hf Hf O Hf O Hf O O O O O O O O O O O O O O Yb Yb O Yb O O Be O Be Yb O Yb O O Yb O O", "tags": "0001110101000000110010010001101100011110110111111000000001011011000101102221221221121121121221121121222211112222121212121211112221221111111122221111111111111111111", "positions_angstrom": [[7.484, 8.54, 6.392], [7.099, 0.85, 6.38], [1.597, 6.34, 6.049], [5.816, 1.029, 12.124], [6.662, 0.823, 17.632], [8.098, 9.927, 11.585], [4.735, 9.194, 9.058], [1.464, 7.925, 11.242], [6.748, 2.186, 5.514], [10.403, 0.613, 11.254], [2.865, 2.581, 6.517], [6.34, 3.605, 7.624], [8.898, 7.745, 6.438], [1.711, 3.65, 6.08], [1.023, 4.974, 6.691], [5.766, 0.5, 7.28], [6.739, 7.494, 18.079], [7.795, 5.072, 12.31], [5.43, 6.338, 6.155], [4.28, 2.982, 5.877], [5.072, 1.277, 15.442], [6.027, 9.98, 8.53], [9.657, 0.68, 8.21], [9.658, 5.165, 10.187], [5.428, 6.012, 7.77], [2.886, 7.628, 8.006], [1.308, 4.886, 8.293], [10.46, 7.094, 16.68], [1.543, 6.314, 10.503], [9.919, 5.189, 6.499], [6.577, 0.361, 9.722], [5.007, 3.263, 10.044], [6.574, 5.019, 8.407], [10.076, 2.051, 9.005], [5.82, 3.424, 6.084], [2.468, 3.831, 10.297], [7.105, 0.705, 11.184], [3.131, 9.853, 15.899], [2.644, 5.086, 11.262], [6.456, 7.503, 5.726], [3.423, 1.427, 10.83], [10.209, 4.774, 13.941], [7.07, 8.876, 7.94], [1.74, 4.731, 12.584], [4.184, 1.487, 12.313], [6.86, 4.998, 10.006], [0.52, 3.659, 12.982], [3.517, 0.747, 15.157], [9.564, 9.782, 10.847], [3.097, 2.569, 8.116], [2.08, 8.963, 5.92], [1.762, 10.338, 6.751], [2.645, 7.499, 6.402], [8.332, 1.097, 7.4], [2.472, 10.2, 8.194], [7.482, 9.965, 5.58], [10.321, 6.966, 8.45], [2.464, 8.79, 10.361], [4.007, 6.961, 5.712], [0.378, 5.725, 9.36], [1.965, 7.677, 12.698], [2.395, 1.121, 5.996], [9.377, 9.954, 9.24], [2.749, 2.07, 15.895], [0.201, 0.15, 7.08], [9.241, 6.435, 7.329], [7.943, 5.784, 8.02], [9.776, 2.011, 10.673], [3.154, 8.936, 8.928], [10.412, 8.433, 11.163], [3.557, 2.717, 9.727], [5.884, 4.93, 5.428], [5.627, 4.156, 21.556], [5.63, 7.656, 21.549], [8.155, 0.662, 21.75], [0.23, 7.668, 19.479], [8.152, 7.661, 21.747], [4.371, 0.656, 23.133], [5.452, 0.702, 19.452], [9.621, 4.158, 23.145], [2.901, 7.653, 21.74], [4.237, 5.804, 19.24], [7.455, 6.285, 15.966], [0.38, 0.669, 21.552], [4.121, 3.864, 17.491], [9.513, 6.055, 19.559], [4.372, 4.154, 23.139], [7.98, 2.5, 17.689], [2.954, 9.501, 17.923], [5.661, 2.408, 23.513], [9.16, 3.762, 18.68], [0.376, 4.156, 21.562], [9.621, 7.659, 23.134], [8.115, 5.761, 18.081], [0.37, 4.362, 19.487], [3.221, 2.402, 23.568], [1.615, 9.311, 19.75], [9.953, 5.543, 16.816], [0.412, 9.411, 23.496], [4.274, 9.327, 19.549], [1.789, 9.407, 22.029], [0.379, 7.655, 21.551], [2.905, 0.659, 21.743], [3.222, 9.404, 23.554], [6.773, 5.797, 19.897], [0.262, 0.495, 19.441], [5.437, 4.108, 19.366], [4.172, 2.458, 19.67], [8.471, 5.914, 23.567], [9.624, 0.66, 23.137], [5.632, 0.666, 21.554], [1.785, 2.406, 22.042], [6.324, 9.329, 16.064], [5.66, 9.407, 23.501], [4.047, 5.669, 11.63], [7.037, 5.909, 22.038], [2.812, 2.316, 18.12], [8.152, 4.159, 21.759], [9.235, 0.959, 18.215], [3.222, 5.909, 23.565], [5.272, 7.555, 19.49], [7.04, 9.411, 22.037], [1.296, 2.399, 19.841], [4.532, 5.908, 15.852], [5.852, 7.421, 16.254], [1.532, 5.98, 19.939], [4.37, 7.654, 23.128], [1.784, 5.903, 22.041], [8.474, 9.41, 23.565], [3.153, 5.723, 17.319], [0.411, 5.911, 23.513], [7.037, 2.41, 22.044], [2.127, 5.123, 15.601], [6.77, 2.376, 19.802], [6.77, 9.541, 19.862], [4.084, 0.663, 17.939], [4.114, 7.715, 17.578], [9.372, 7.839, 17.654], [9.572, 9.342, 19.688], [1.546, 0.599, 17.915], [8.473, 2.409, 23.572], [5.66, 5.908, 23.505], [0.413, 2.406, 23.516], [2.901, 4.155, 21.756], [0.875, 2.566, 14.053], [10.414, 3.158, 11.587], [0.454, 3.598, 15.864], [7.994, 4.798, 14.442], [0.109, 7.628, 15.215], [5.72, 4.323, 11.836], [3.465, 0.593, 13.506], [4.169, 2.991, 12.919], [5.922, 0.308, 16.287], [1.559, 4.012, 17.861], [8.233, 5.156, 10.839], [8.023, 9.538, 18.164], [8.739, 3.116, 15.959], [1.295, 6.366, 14.099], [6.106, 4.14, 14.134], [8.15, 1.979, 11.015], [4.387, 3.64, 15.091], [1.364, 7.347, 17.6], [6.76, 4.221, 17.793]]}, "structure_after_r2SCAN": {"cell_angstrom": [10.5, 10.5, 29.0], "elements": "Si Si O O O O O Si O O Si O O O Si O O O Si O O Si Si O O O O Si O O O O Si O Si O Si O Si O O O O O Si O Si Si Si O O Si Si O O O O O O Si O O O O O Si O Si Si O Si O O O O Hf O Hf Hf Hf O O O O O O Hf Hf Hf O O O Hf Hf Hf O O O O O Hf O O O O Hf Hf O O Hf O Hf O O O Hf Hf O O O Hf Hf O O Hf O Hf Hf O Hf O Hf O O O O O O O O O O O O O O Yb Yb O Yb O O Be O Be Yb O Yb O O Yb O O", "tags": "0001110101000000110010010001101100011110110111111000000001011011000101102221221221121121121221121121222211112222121212121211112221221111111122221111111111111111111", "positions_angstrom": [[7.484, 8.54, 6.392], [7.099, 0.85, 6.38], [1.597, 6.34, 6.049], [5.827, 0.999, 12.093], [6.733, 0.732, 17.42], [8.118, 9.891, 11.595], [4.735, 9.194, 9.058], [1.495, 7.916, 11.236], [6.748, 2.186, 5.514], [10.422, 0.592, 11.258], [2.865, 2.581, 6.517], [6.34, 3.605, 7.624], [8.898, 7.745, 6.438], [1.711, 3.65, 6.08], [1.023, 4.974, 6.691], [5.766, 0.5, 7.28], [6.787, 7.402, 17.871], [7.843, 5.052, 12.275], [5.43, 6.338, 6.155], [4.28, 2.982, 5.877], [5.117, 1.176, 15.275], [6.027, 9.98, 8.53], [9.657, 0.68, 8.21], [9.678, 5.192, 10.205], [5.428, 6.012, 7.77], [2.886, 7.628, 8.006], [1.308, 4.886, 8.293], [10.459, 6.965, 16.468], [1.58, 6.314, 10.479], [9.919, 5.189, 6.499], [6.613, 0.337, 9.717], [5.039, 3.216, 10.033], [6.574, 5.019, 8.407], [10.076, 2.051, 9.005], [5.82, 3.424, 6.084], [2.512, 3.816, 10.251], [7.129, 0.669, 11.179], [3.169, 9.769, 15.736], [2.702, 5.083, 11.182], [6.456, 7.503, 5.726], [3.439, 1.38, 10.747], [10.285, 4.672, 13.862], [7.07, 8.876, 7.94], [1.798, 4.704, 12.5], [4.197, 1.451, 12.218], [6.871, 4.996, 10.0], [0.607, 3.602, 12.877], [3.554, 0.673, 15.011], [9.585, 9.756, 10.854], [3.097, 2.569, 8.116], [2.08, 8.963, 5.92], [1.762, 10.338, 6.751], [2.645, 7.499, 6.402], [8.332, 1.097, 7.4], [2.472, 10.2, 8.194], [7.482, 9.965, 5.58], [10.321, 6.966, 8.45], [2.473, 8.797, 10.36], [4.007, 6.961, 5.712], [0.387, 5.73, 9.355], [2.055, 7.667, 12.671], [2.395, 1.121, 5.996], [9.397, 9.951, 9.248], [2.807, 1.993, 15.771], [0.201, 0.15, 7.08], [9.241, 6.435, 7.329], [7.943, 5.784, 8.02], [9.789, 1.979, 10.654], [3.154, 8.936, 8.928], [10.44, 8.41, 11.181], [3.584, 2.689, 9.689], [5.884, 4.93, 5.428], [5.703, 4.055, 21.299], [5.705, 7.555, 21.292], [8.23, 0.562, 21.493], [0.294, 7.569, 19.237], [8.227, 7.56, 21.49], [4.446, 0.555, 22.876], [5.535, 0.611, 19.218], [9.696, 4.057, 22.888], [2.976, 7.552, 21.483], [4.329, 5.718, 19.039], [7.507, 6.19, 15.816], [0.456, 0.568, 21.295], [4.173, 3.79, 17.33], [9.594, 5.959, 19.335], [4.448, 4.053, 22.882], [8.051, 2.394, 17.507], [3.034, 9.429, 17.736], [5.736, 2.307, 23.256], [9.215, 3.656, 18.499], [0.452, 4.055, 21.305], [9.696, 7.558, 22.877], [8.149, 5.662, 17.895], [0.423, 4.276, 19.255], [3.297, 2.301, 23.311], [1.689, 9.201, 19.523], [9.99, 5.405, 16.63], [0.488, 9.31, 23.239], [4.363, 9.257, 19.341], [1.864, 9.306, 21.772], [0.454, 7.554, 21.294], [2.98, 0.558, 21.486], [3.297, 9.303, 23.297], [6.859, 5.688, 19.662], [0.334, 0.394, 19.206], [5.497, 4.012, 19.129], [4.268, 2.36, 19.461], [8.546, 5.813, 23.31], [9.7, 0.559, 22.88], [5.707, 0.565, 21.297], [1.86, 2.305, 21.785], [6.397, 9.234, 15.886], [5.736, 9.306, 23.244], [4.109, 5.645, 11.578], [7.112, 5.808, 21.781], [2.889, 2.228, 17.935], [8.228, 4.058, 21.502], [9.307, 0.866, 18.015], [3.298, 5.808, 23.308], [5.331, 7.484, 19.258], [7.115, 9.31, 21.78], [1.376, 2.297, 19.62], [4.589, 5.837, 15.698], [5.917, 7.334, 16.044], [1.609, 5.883, 19.694], [4.445, 7.552, 22.871], [1.86, 5.802, 21.784], [8.549, 9.309, 23.308], [3.202, 5.652, 17.155], [0.487, 5.81, 23.256], [7.112, 2.309, 21.787], [2.218, 5.019, 15.451], [6.855, 2.282, 19.58], [6.853, 9.444, 19.63], [4.155, 0.583, 17.743], [4.155, 7.636, 17.397], [9.394, 7.713, 17.452], [9.658, 9.244, 19.43], [1.628, 0.503, 17.719], [8.548, 2.308, 23.315], [5.736, 5.807, 23.248], [0.488, 2.305, 23.258], [2.977, 4.054, 21.499], [0.997, 2.486, 13.913], [10.449, 3.149, 11.505], [0.528, 3.48, 15.72], [8.071, 4.679, 14.337], [0.061, 7.514, 15.007], [5.773, 4.279, 11.775], [3.459, 0.539, 13.375], [4.169, 2.958, 12.823], [5.998, 0.215, 16.073], [1.626, 3.909, 17.67], [8.255, 5.162, 10.808], [8.094, 9.44, 17.923], [8.831, 2.972, 15.801], [1.358, 6.287, 13.984], [6.171, 4.012, 14.05], [8.171, 1.945, 11.025], [4.412, 3.599, 14.948], [1.384, 7.204, 17.363], [6.826, 4.106, 17.576]]}, "run_times": ["melt and quench of 2 cells with the learned potential PET-MAD, 64 runs (163 atoms): 3,358 to 9,322 s each on 4 vCPUs (AMD EPYC).", "r²SCAN relaxation in VASP, 128 runs (163 atoms): 1,114 to 22,033 s each on 16 vCPUs (AMD EPYC, Intel Xeon).", "HSE06 single point in VASP, 4 runs (163 atoms): 1,211 to 2,397 s each on 16 vCPUs (AMD EPYC, Intel Xeon)."]}